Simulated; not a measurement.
{"formula": "Fe7Si", "space_group": "I4/mmm", "property": "magnetic moments under pressure", "method": {"name": "r²SCAN, from cells of slightly less and more volume with the shape and atoms relaxed, at 0 K", "program": "dft", "known_error": "In our tests of r²SCAN on three strongly magnetic metals, the net moment's fall with pressure was within 12% of the measured one in two of them, but three times too small in YFe₂, and in 29 crystals whose d ln m/d ln V was 1 or more, another meta-GGA found no magnetic order in half, and typically differed by a factor of two in the rest."}, "notes": ["The remaining notes are on the crystal's structure and ground state.", "r²SCAN puts the magnetic metals Cr, Fe and Co too low in energy beside many of their compounds, so one that has been made can seem unstable, most of all where that element is among its competing phases.", "r²SCAN can give a metal moments that are too large, or that the real one lacks, and can choose the wrong order."], "values": {"log_moment_slope_with_log_volume": 0.67, "hydrostatic_bulk_modulus_GPa": 179}, "structure": {"cell": {"a": 4.049, "c": 11.242}, "sites": [["Fe", "2a", 0, 0, 0], ["Fe", "4e", 0, 0, 0.2533], ["Fe", "8g", 0, 0.5, 0.1256], ["Si", "2b", 0, 0, 0.5]], "relaxed_in": "r²SCAN", "starting_structure": "a guess, made by putting other elements into another crystal's structure, and relaxing or resizing it with learned potentials"}, "ground_state": {"method": "r²SCAN", "program": "dft", "energy_above_hull_meV_per_atom": 4, "magnetic_order": "ferromagnetic"}, "notes_on_the_results": {"notes": ["With 2% less and more volume (steps of 0.02 in ln V), and the shape and atoms relaxed, in the same magnetic order, the pressure changes by +3.80 and −3.36 GPa, which is a bulk modulus of 179 GPa. Each 1% of volume changes a by 0.32% and c by 0.37%.", "The integral of the spin density's size, which is 2.45 μB per atom, changes by −1.29% when squeezed and by +1.38% when stretched, so d ln m/d ln V is 0.67. The net moment changes by −0.196 and +0.221 μB per formula unit."]}, "run_times": {"this_property": ["r²SCAN relaxation in a fixed cell, 7 runs (8 atoms, 864 k-points, spin-polarised): from 10 s (1 step) to 16 s (3 steps) on 16 vCPUs (AMD EPYC), summing to 90 s."]}}